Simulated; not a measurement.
{"subject": "Diffusion of one Ru adatom on Ta(110) with Si in a quarter of its top layer", "series": ["Adatoms on Ta(110) with Si in a quarter of its top layer, in which the adatom changes", "Ru adatoms on Ta(110), with a solute in a quarter of its top layer, in which the solute changes"], "method": {"r²SCAN+rVV10": "Plane-wave PAW in the DFT code, with a cutoff of 450 eV (the middle of a smooth one), 3 × 3 k-points centred on Γ, Gaussian smearing of 0.15 eV extrapolated to zero, and a dipole correction. Spin is collinear, with a free moment. Each site and saddle is converged to 0.03 eV/Å on DFT's own forces, and each saddle's DFT curvature along its path is negative or nearly zero, unless a doubt says otherwise. Forces had an SCF tolerance of 1e-6 eV an atom, which is looser than the default. Each energy had the default, and the program's search for lower electronic states.", "PBEsol": "Converged in the same way at its own lattice constant (-0.4%), with a cutoff of 420 eV. Its points began at r²SCAN+rVV10's, and it had no search of its own for other sites or paths.", "RPBE": "Converged in the same way at its own lattice constant (+1.4%), with a cutoff of 420 eV. r²SCAN+rVV10's points didn't give its barriers, so it had a search of its own, from those paths.", "search": "The learned potential PET-MAD-S v1.6.0, corrected to this case's 67 r²SCAN+rVV10 points, proposed the structures. From 13 unlike places it found 6 sites and traced 28 paths between sites, and 5 exchanges with one surface atom, of which DFT followed the lowest if it came within about 0.6 eV of the hops. Every energy here is DFT's, but which sites a saddle joins, and the stability of each point in other directions, rest on that corrected potential.", "left_out": "The energies have no zero-point or thermal part, and no spin–orbit coupling. The cell is neutral, and the surface has no defects but those named."}, "known_errors": ["No measurement on a strained, capped, alloyed or partly covered metal was compared. Against 87 measured barriers on flat faces, mostly of metals, r²SCAN+rVV10's median error is 26% (0.08 eV), more often too high than too low, which misses our mark of 20%. Between cases that share an adatom or a substrate and differ by over 0.1 eV, it has the right order in 169 of 186 pairs, with a mean error of 47% of the mean difference. The measurements have errors too, and those of different laboratories sometimes differ severalfold. On the 67 that all three have, the median errors are 25% in r²SCAN+rVV10, 26% in PBEsol and 19% in RPBE.", "Against 26 measured adsorption energies of metal atoms, nearly all on metals, r²SCAN+rVV10's median error is 26% (0.53 eV; always guessing the measured median gives 15%), and it binds too strongly in 21. That misses our mark of 10%.", "A harder search from other starts, begun on another potential, was made for 24 random cases of this sort. It changed none of 31 barriers by over 0.03 eV, and 2 more had a value in only one of the searches. Rearranged structures are only met by chance, and it met one over 0.1 eV below the usual search's lowest in 1 of those cases. In one its lowest site was 1.6 eV (20%) higher.", "In 15 random cases on flat metals, two more layers with a finer k-mesh and more vacuum changed barriers by a mean of 0.01 eV (2% of their mean size) and at most 0.03 eV, and adsorption energies by a mean of 0.04 eV (1% or less of their mean size) and at most 0.14 eV. In 1 case the larger cell gave no barrier. In one more the two cells' lowest sites were unlike structures, 2.8 eV apart.", "In 11 random cases on flat metals, a wider cell changed barriers by a mean of 0.01 eV (3% of their mean size) and at most 0.07 eV, and adsorption energies by a mean of 0.04 eV (1% of their mean size) and at most 0.11 eV. In one more the two cells' lowest sites were unlike structures, 1.1 eV apart."], "meanings": "An adsorption energy is from the clean slab and the free atom, and is negative where the atom binds. A barrier for hopping is the highest saddle on the lowest route that was found from the adatom's lowest site to a copy of it, less that site's energy. A structure counts as rearranged, and not as a site, if an atom of the slab has left its place, or if the adatom lies over 2 Å below where it would touch the slab from above (by covalent radii). In an exchange the adatom takes a surface atom's place, and that atom becomes the adatom. Its barrier also counts from the lowest site.", "doubts": ["Some of these results are doubtful; see the notes after them."], "energies_eV": {"barrier for hopping, in the easiest direction": {"r²SCAN+rVV10": 1.559, "PBEsol": 1.524, "RPBE": 1.254}, "barrier for exchange with a surface atom": {"r²SCAN+rVV10": 0.741, "PBEsol": 0.671}, "adsorption energy": {"r²SCAN+rVV10": -7.004, "PBEsol": -7.929, "RPBE": -6.487}}, "not_found": ["The barrier for exchange with a surface atom isn't given in RPBE. Its saddle lies 0.34 eV above the lowest site, but it begins at another site, and in RPBE the lowest way to there that was traced takes about 0.62 eV."], "agreement_between_methods": ["The barrier for hopping spans 0.305 eV among these 3 methods, or 21% of their mean size.", "The adsorption energy spans 1.442 eV among these 3 methods, or 20% of their mean size.", "Of the easiest hop and exchange, exchange is lower in r²SCAN+rVV10 and PBEsol.", "They agree on the sign of each energy that more than one of them gives."], "routes_in_r²SCAN+rVV10": {"barrier for hopping, in the easiest direction": "Routes of this height span the whole plane. On the corrected potential one of them has 4 moves, of 3.0, 2.5, 1.0 and 2.7 Å, and advances by (5.7, 0.0) Å.", "barrier for exchange with a surface atom": "On the corrected potential the Si atom that is pushed out ends 3.0 Å from where the adatom was."}, "sites_and_saddles_in_r²SCAN+rVV10": {"lowest site": {"place": "1.3 Å from a short bridge", "nearest_neighbours_A": "1 Si at 2.33, 1 Ta at 2.47, 1 Ta at 2.53, 1 Ta at 2.55", "height_over_the_clean_slab's_outermost_atom_A": 1.19, "most_displaced_atom_of_the_slab": "Si, by 0.18 Å", "adatom's_Bader_charge_e": -1.19, "adatom's_Hirshfeld_moment_muB": 0.0, "change_in_the_work_function_eV": -0.14, "atoms_around_the_adatom_A": "Ru 0.00 0.00 0.00; Si 1.15 1.48 -1.39; Ta -1.26 -1.76 -1.20; Ta -1.89 1.16 -1.23; Ta 1.71 -1.43 -1.23; Ta -0.09 -0.14 -3.35"}, "saddle of the hop": {"energy_over_the_lowest_site_eV": 1.559, "place": "0.5 Å from a short bridge", "nearest_neighbours_A": "1 Ta at 2.33, 1 Ta at 2.35", "height_over_the_clean_slab's_outermost_atom_A": 1.76, "most_displaced_atom_of_the_slab": "Ta, by 0.62 Å", "adatom's_Bader_charge_e": -0.78, "adatom's_Hirshfeld_moment_muB": 0.0, "change_in_the_work_function_eV": -0.09, "adatom's_rough_share_of_the_motion_along_the_path": 0.9, "atoms_around_the_adatom_A": "Ru 0.00 0.00 0.00; Ta 0.01 1.48 -1.79; Ta 0.62 -1.44 -1.75; Ta -2.76 0.78 -1.81; Si -2.14 -1.92 -1.83; Ta 2.75 1.12 -1.73; Ta -1.10 -0.22 -3.97"}, "saddle of the exchange": {"energy_over_the_lowest_site_eV": 0.741, "nearest_neighbours_A": "1 Si at 2.38, 1 Ta at 2.50, 1 Ta at 2.53, 1 Ta at 2.55, 1 Ta at 2.67", "height_over_the_clean_slab's_outermost_atom_A": 0.63, "most_displaced_atom_of_the_slab": "Si, by 1.34 Å, with its neighbours 1 Ru at 2.38, 1 Ta at 2.61, 2 Ta at 2.64, 1 Ta at 2.84, 1 Ta at 2.92 Å", "adatom's_Bader_charge_e": -1.29, "adatom's_Hirshfeld_moment_muB": 0.0, "change_in_the_work_function_eV": 0.14, "adatom's_rough_share_of_the_motion_along_the_path": 0.52, "atoms_around_the_adatom_A": "Ru 0.00 0.00 0.00; Si -0.88 -2.14 -0.55; Ta 1.14 2.14 -0.59; Ta -1.81 1.62 -0.68; Ta 2.36 -0.72 -0.67; Ta 0.05 0.26 -2.65; Ta 1.01 -2.36 -2.76; Ta -3.52 -1.11 -0.74; Ta -2.84 0.38 -2.97; Ta 2.91 0.42 -2.97"}, "end of the exchange": {"nearest_neighbours_A": "1 Si at 2.30, 1 Ta at 2.52, 2 Ta at 2.57, 1 Ta at 2.89, 1 Ta at 2.99", "height_over_the_clean_slab's_outermost_atom_A": -0.15, "most_displaced_atom_of_the_slab": "Si, by 2.05 Å, with its neighbours 1 Ru at 2.30, 1 Ta at 2.47, 2 Ta at 2.58 Å", "place": "in the place of the atom that it pushed out", "adatom's_Bader_charge_e": -1.35, "adatom's_Hirshfeld_moment_muB": 0.0, "change_in_the_work_function_eV": 0.1, "atoms_around_the_adatom_A": "Ru 0.00 0.00 0.00; Si -1.17 -1.65 1.10; Ta 0.72 1.02 -2.18; Ta -1.14 2.30 0.10; Ta 2.55 -0.30 0.10; Ta -1.24 -1.75 -1.93; Ta 1.72 2.44 0.15; Ta 1.63 -1.73 -2.13; Ta -2.18 0.96 -2.13; Ta 0.67 -3.16 0.10; Ta -3.20 -0.43 0.10"}, "other site 1": {"energy_over_the_lowest_site_eV": 0.001, "place": "a short bridge", "nearest_neighbours_A": "1 Si at 2.33, 1 Ta at 2.47, 2 Ta at 2.54", "height_over_the_clean_slab's_outermost_atom_A": 1.2, "most_displaced_atom_of_the_slab": "Ta, by 0.59 Å", "adatom's_Bader_charge_e": -1.19, "adatom's_Hirshfeld_moment_muB": 0.0, "change_in_the_work_function_eV": -0.14, "atoms_around_the_adatom_A": "Ru 0.00 0.00 0.00; Si -1.09 -1.52 -1.40; Ta 1.25 1.76 -1.20; Ta 1.90 -1.15 -1.24; Ta -1.71 1.41 -1.24; Ta 0.10 0.14 -3.36"}}, "in_the_other_searches": {"RPBE": {"lowest site": {"place": "1.3 Å from a short bridge", "nearest_neighbours_A": "1 Si at 2.37, 1 Ta at 2.51, 1 Ta at 2.56, 1 Ta at 2.60", "size_of_the_adatom's_moment_muB": 0.0}, "saddle of the easiest hop": {"nearest_neighbours_A": "1 Ta at 2.34, 1 Ta at 2.41", "size_of_the_adatom's_moment_muB": 0.0}}}, "clean_surface": {"work_function_eV": {"r²SCAN+rVV10": 4.42, "PBEsol": 4.38, "RPBE": 4.15}, "top_layer's_d_band_centre_from_the_Fermi_level_eV": {"r²SCAN+rVV10": {"Ta": 1.08}}}, "free_atom": {"moment_muB": {"r²SCAN+rVV10": 4.0, "PBEsol": 4.0, "RPBE": 4.0}}, "notes_on_the_results": {"doubts": ["r²SCAN+rVV10 converged on a lower saddle than the one given, which the search's last paths don't include, so it may have missed a lower route.", "RPBE converged on a lower saddle than the one given, which the search's last paths don't include, so it may have missed a lower route.", "The search met a structure in which the atom has gone beneath the surface, or displaced or reacted with its atoms, and which is 0.33 eV lower in RPBE. So any barriers are those of a metastable adatom, and the barrier to that structure, which wasn't calculated, may be lower.", "In RPBE a path between sites that is lower than the hop leads down into a rearranged structure, on the corrected potential. It wasn't counted as a hop, so the atom may well sink or react before it hops, and no rates are given.", "The separate search in RPBE gave a lower barrier for hopping in the easiest direction. Its saddle isn't quite r²SCAN+rVV10's, so the difference may be a missed path's, and not the functional's.", "At the saddle of the hop an atom far from the adatom has moved by 0.6 Å, so its energy probably depends on the cell's size."]}, "run_times": ["r²SCAN+rVV10 relaxation of a bulk metal in the DFT code (1 atoms): 12 s on 8 vCPUs (AMD EPYC).", "r²SCAN+rVV10 relaxation of a clean slab (64 atoms): 1,054 s on 16 vCPUs (AMD EPYC).", "search for sites and paths on the learned potential PET-MAD-S v1.6.0 (65 atoms): 318 s on 8 vCPUs (AMD EPYC).", "r²SCAN+rVV10 single points that steer the search in the DFT code, 11 runs (65 atoms): 514 to 3,192 s each on 16 vCPUs (AMD EPYC, AMD EPYC 9755, Intel Xeon).", "search for sites and paths on the learned potential PET-MAD-S v1.6.0, corrected to the DFT points so far (65 atoms): 1,175 s on 8 vCPUs (AMD EPYC).", "search for sites and paths on the learned potential PET-MAD-S v1.6.0, corrected to the DFT points so far, 28 runs (65 atoms): 408 to 2,326 s each on 16 vCPUs (AMD EPYC, Intel Xeon).", "r²SCAN+rVV10 points that settle a minimum, and its search for lower states, in the DFT code, 4 runs (65 atoms): 2,014 to 4,810 s each on 16 vCPUs (AMD EPYC, Intel Xeon, Intel Xeon Platinum 8375C).", "r²SCAN+rVV10 points that settle a saddle, and its search for lower states, in the DFT code, 4 runs (65 atoms): 2,595 to 6,132 s each on 16 vCPUs (AMD EPYC, Intel Xeon).", "r²SCAN+rVV10 single point of a clean slab, with the search for lower states, in the DFT code (64 atoms): 864 s on 16 vCPUs (AMD EPYC).", "r²SCAN+rVV10 states of a free atom in the DFT code (1 atoms): 40 s on 8 vCPUs (AMD EPYC).", "r²SCAN+rVV10 single points for the adatom's vibrations in the DFT code, 2 runs (65 atoms): 336 to 3,862 s each on 16 vCPUs (AMD EPYC).", "PBEsol relaxation of a bulk metal in the DFT code (1 atoms): 8 s on 8 vCPUs (AMD EPYC).", "PBEsol relaxation of a clean slab, 2 runs (64 atoms): 118 to 597 s each on 16 vCPUs (AMD EPYC).", "PBEsol single point of a clean slab, with the search for lower states, in the DFT code (64 atoms): 485 s on 16 vCPUs (AMD EPYC).", "PBEsol states of a free atom in the DFT code (1 atoms): 14 s on 8 vCPUs (AMD EPYC).", "PBEsol points that settle a minimum, and its search for lower states, in the DFT code, 2 runs (65 atoms): 922 to 1,790 s each on 16 vCPUs (AMD EPYC, AMD EPYC 9755).", "PBEsol points that settle a saddle, and its search for lower states, in the DFT code, 2 runs (65 atoms): 1,231 to 1,814 s each on 16 vCPUs (AMD EPYC, Intel Xeon).", "RPBE relaxation of a bulk metal in the DFT code (1 atoms): 9 s on 8 vCPUs (AMD EPYC).", "RPBE relaxation of a clean slab, 2 runs (64 atoms): 122 to 729 s each on 16 vCPUs (AMD EPYC).", "RPBE single point of a clean slab, with the search for lower states, in the DFT code (64 atoms): 604 s on 16 vCPUs (AMD EPYC).", "RPBE states of a free atom in the DFT code (1 atoms): 16 s on 8 vCPUs (AMD EPYC).", "RPBE points that settle a minimum, and its search for lower states, in the DFT code, 6 runs (65 atoms): 456 to 1,439 s each on 16 vCPUs (AMD EPYC, Intel Xeon, Intel Xeon 6975P-C).", "RPBE points that settle a saddle, and its search for lower states, in the DFT code, 8 runs (65 atoms): 202 to 2,098 s each on 16 vCPUs (AMD EPYC, Intel Xeon, Intel Xeon 6975P-C).", "RPBE single points that steer the search in the DFT code, 7 runs (65 atoms): 66 to 466 s each on 16 vCPUs (AMD EPYC, Intel Xeon, Intel Xeon 6975P-C).", "RPBE single points that steer the search in the DFT code, 6 runs (65 atoms): 14 to 29 s each on one H100.", "RPBE points that settle a saddle, and its search for lower states, in the DFT code, 15 runs (65 atoms): 33 to 97 s each on one H100.", "RPBE points that settle a minimum, and its search for lower states, in the DFT code, 6 runs (65 atoms): 41 to 62 s each on one H100.", "r²SCAN+rVV10 points that settle a minimum, and its search for lower states, in the DFT code (65 atoms): 106 s on one H100.", "r²SCAN+rVV10 points that settle a saddle, and its search for lower states, in the DFT code, 2 runs (65 atoms): 99 to 173 s each on one H100.", "r²SCAN+rVV10 single points for the adatom's vibrations in the DFT code (65 atoms): 33 s on one H100.", "PBEsol points that settle a saddle, and its search for lower states, in the DFT code (65 atoms): 62 s on one H100."]}